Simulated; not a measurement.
{"formula": "Ti3TaNi2", "space_group": "P4/mmm", "property": "plasma frequency and Fermi velocity", "method": {"name": "r²SCAN", "program": "The DFT code and BoltzTraP2 26.3.1", "known_error": "In our tests on 28 metals, its plasma frequencies missed the measured ones by 13% in the median and were mostly too high, most of all in the magnets Fe and FeSn, at 1.7 and 2.6 times the measured."}, "notes": ["BoltzTraP2 interpolated the bands from 540 irreducible k-points. The sums over the Fermi surface are at 300 K, without spin–orbit coupling. The plasma frequency is Drude's, unscreened. All electrons are taken to have one mean free path λ, which isn't calculated. Correlations that make electrons heavier are left out."], "structure": {"cell": {"a": 2.955, "c": 10.167}, "sites": [["Ti", "1a", 0, 0, 0], ["Ti", "2g", 0, 0, 0.3028], ["Ta", "1d", 0.5, 0.5, 0.5], ["Ni", "2h", 0.5, 0.5, 0.1469]], "relaxed_in": "r²SCAN", "starting_structure": "a calculated one from the Alexandria database"}, "values": {"plasma_frequency_eV": 3.64, "rms_fermi_velocity_1e5_m_per_s": 2.68, "resistivity_times_mean_free_path_1e-16_ohm_m2": 11.1, "lowest_plasma_frequency_eV": 2.98, "highest_plasma_frequency_eV": 3.93, "resistivity_times_mean_free_path_along_best_axis_1e-16_ohm_m2": 9.54, "resistivity_times_mean_free_path_along_worst_axis_1e-16_ohm_m2": 16.2}, "ground_state": {"method": "r²SCAN", "program": "dft", "energy_above_hull_meV_per_atom": 60, "magnetic_order": "none"}, "notes_on_the_results": {"notes": ["The plasma frequency is 3.93 eV in the ab plane and 2.98 along c, with a root mean square of 3.64. On their own k-mesh, these sums have 1.04 states per eV and atom at the Fermi level.", "The resistivity times λ is 9.54 × 10⁻¹⁶ Ω m² in the ab plane and 16.2 along c, with a harmonic mean of 11.1."]}, "run_times": {"this_property": ["r²SCAN single point with band energies, 4 runs (6 atoms, 484 k-points): from 13 s (bands at 90 k-points) to 21 s (bands at 320 k-points) on 4 vCPUs, summing to 69 s.", "r²SCAN single point with band energies (6 atoms, 484 k-points, bands at 540 k-points): 9 s on 16 vCPUs (AMD EPYC).", "BoltzTraP2, band interpolation and Boltzmann transport, 3 runs (6 atoms, 7 bands): from 5 s (90 irreducible k-points) to 5 s (540 irreducible k-points) on 4 vCPUs (AMD EPYC), summing to 15 s.", "Together these used 8.0 vCPU-minutes."]}}